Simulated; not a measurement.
{"formula": "C10H18P2Sn", "space_group": "C2/c", "property": "refractive index and optical absorption", "method": {"name": "r²SCAN+rVV10 by independent particles, moved to HSE06's gap, without excitons, local fields, phonons or spin–orbit coupling", "program": "dft", "known_error": "In our tests on three crystals of molecules or rare-gas atoms the refractive index was 6 to 9% too high, partly because their relaxed cells are denser than the measured ones."}, "notes": ["Local fields, which are strong in a molecule or a molecular ion, would lower the index most along its bonds, and can halve the birefringence.", "The onsets rest on HSE06's gap, which is too narrow in such crystals, and leave out excitons, which lower a real edge and so take back much of that error, or reverse it. In our two tests, that gap lay 0.3 and 0.4 eV above the measured edge of absorption.", "Coordinates of k are in the reciprocal axes of the conventional cell.", "The remaining notes are on the crystal's structure and ground state.", "In a crystal of molecules, the gap in r²SCAN+rVV10 was typically 35 to 45% narrower than by G₀W₀ in our tests."], "values": {"refractive_index_at_long_wavelengths": 1.97, "electronic_permittivity": 3.87, "refractive_index_at_589_nm": 2.07, "refractive_index_at_589_nm_by_polarisation": {"nearly perpendicular to the bc plane": 1.93, "at 9° from c": 2.09, "along b": 2.17}, "birefringence_at_long_wavelengths": 0.177, "birefringence_at_589_nm": 0.245, "abbe_number": 12, "onset_of_direct_absorption_at_1_per_μm_eV": 3.42, "onset_above_band_gap_eV": 0.32, "onset_of_direct_absorption_at_10_per_μm_eV": 3.55, "direct_absorption_at_589_nm_per_μm": 0, "efficiency_of_an_ideal_solar_cell_0.5_μm_thick_by_direct_absorption_percent": 1.7}, "structure": {"cell": {"a": 19.471, "b": 5.977, "c": 10.475, "beta": 95.58}, "sites": [["Sn", "4e", 0, 0.0744, 0.25], ["C", "8f", 0.058, 0.2816, 0.7946], ["C", "8f", 0.1323, 0.298, 0.8504], ["C", "8f", 0.1415, 0.1857, 0.9822], ["C", "8f", 0.1521, 0.4538, 0.3665], ["C", "8f", 0.1799, 0.1884, 0.7606], ["P", "8f", 0.0211, 0.3008, 0.6305], ["H", "8f", 0.1079, 0.2633, 0.0475], ["H", "8f", 0.1183, 0.3702, 0.429], ["H", "8f", 0.1288, 0.0079, 0.9757], ["H", "8f", 0.1472, 0.3691, 0.2736], ["H", "8f", 0.1689, 0.0099, 0.7492], ["H", "8f", 0.1738, 0.2659, 0.6654], ["H", "8f", 0.1948, 0.2029, 0.0246], ["H", "8f", 0.2055, 0.4366, 0.4085], ["H", "8f", 0.2339, 0.2074, 0.7986]], "relaxed_in": "r²SCAN+rVV10", "starting_structure": "a measured one from the Crystallography Open Database"}, "ground_state": {"method": "r²SCAN+rVV10", "program": "dft", "energy_above_hull_meV_per_atom": 134, "magnetic_order": "none"}, "notes_on_the_results": {"notes": ["Every transition is moved up by 0.49 eV, which makes the least direct gap 3.09 eV, as in HSE06. That is also its band gap.", "The transition across r²SCAN+rVV10's least direct gap, at the zone-boundary point k = (1, 0, 0), is forbidden or nearly so: its Kane energy 2|p|²/m is under 0.01 eV. The first transition at that point whose mean Kane energy is 1 eV or more lies 0.47 eV higher.", "Direct absorption that is under 1 per μm, but can still matter in a thick piece, begins at the least direct gap of 3.09 eV.", "Some polarisation reaches 1 per μm at 3.36 eV, and at 3.71 eV all of them do, a spread of 0.35 eV. The first polarisation lies along b and the last at 25° from a, 90° apart.", "Up to 10 eV, the mean ε₂, smoothed by 0.1 eV, has peaks of 5.0 at 4.1 eV, 3.5 at 6.0 eV and 2.8 at 7.8 eV.", "Sunlight (AM1.5G) offers 1.4 mA/cm² above the band gap of 3.09 eV, of which a film 500 nm thick on a mirror, with no reflection at its front, absorbs 0.7. With only the radiative loss of a perfect absorber with that gap, a film's efficiency would be 1.7%.", "The remaining notes are on the crystal's structure and ground state.", "Its volume ends 5% smaller than in the measured structure from which it began. The calculation leaves out thermal and zero-point expansion."]}, "run_times": {"this_property": ["HSE06 single point with band energies (62 atoms, 16 k-points, bands at 4 k-points): 22 s on 32 vCPUs (AMD EPYC).", "r²SCAN+rVV10 single point with independent-particle optics (62 atoms, 30 k-points, 230 bands, k·p interpolation between the k-points): 52 s on 16 vCPUs (AMD EPYC).", "r²SCAN+rVV10 single point with independent-particle optics (62 atoms, 30 k-points, 1 k-point for the optics, 87 empty bands): 21 s on 16 vCPUs (AMD EPYC).", "Together these used 31 vCPU-minutes."]}}